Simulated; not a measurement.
{"formula": "PtS", "space_group": "P4_2/m", "property": "vacancy", "of": {"defect": "S vacancy", "charge": 0}, "method": {"name": "r²SCAN supercell, relaxed in a fixed cell", "program": "dft", "known_error": "In 25 pure metals the vacancy's energy was 0.3 eV from the measured one on average and up to 1.1 eV off, and five vacancies other than O's in compounds with a gap were 0.2 to 1.1 eV too low; no alloy or metallic compound was checked, and of magnetic compounds only two oxides, whose O vacancies were 0.3 and 0.9 eV too high."}, "notes": ["It is in a supercell of 64 atoms that repeats every 11.3 Å.", "In the compound the chemical potential of S is at most its element's, and wherever it is lower, the vacancy costs less by as much.", "Only the neutral defect was calculated, though in a crystal with a gap a charged one may cost less.", "The values leave out spin–orbit coupling.", "The remaining notes are on the crystal's structure and ground state.", "A real form can lie above another if it is made at high pressure or temperature. DFT can also misrank two forms, as r²SCAN puts rutile above anatase, and hcp Co above bcc."], "caution": "The crystal's structure or ground state is in some doubt; see the notes after the results.", "values": {"formation_energy_with_its_atom_put_in_its_element_eV": 4.01, "the_same_with_no_atom_moved_eV": 4.24, "element_as": "orthorhombic S₈ (space group Fddd)", "change_of_net_moment_muB": 0.0}, "structure": {"cell": {"a": 6.45, "c": 6.616}, "sites": [["Pt", "2c", 0, 0.5, 0], ["Pt", "2e", 0, 0, 0.25], ["Pt", "4j", 0.4709, 0.2556, 0], ["S", "8k", 0.1937, 0.3072, 0.2269]], "relaxed_in": "r²SCAN", "starting_structure": "a calculated one from the Materials Project"}, "ground_state": {"method": "r²SCAN", "program": "dft", "energy_above_hull_meV_per_atom": 36, "magnetic_order": "none"}, "notes_on_the_results": {"notes": ["Relaxing moves the nearest atoms: 4 Pt by 0.02 to 0.20 Å inwards.", "The crystal's gap in r²SCAN is 0.46 eV, and the vacancy leaves no level deep in it, and no free electrons or holes. Its filled levels lie in the valence band or near it, so any electrons that it frees lie that low, which doesn't rule out a deep donor.", "A learned potential (PET-OMat) gave DFT its first guess. It also pushed the atoms around this vacancy to look for other minima, and the lowest that it reached in that way led DFT to the same energy as another starting structure.", "The remaining notes are on the crystal's structure and ground state.", "The crystal lies 36 meV per atom above another structure of this formula, a measured one (COD 1011334) in space group P4_2/mmc.", "In r²SCAN, a gap as narrow as this crystal's is often half the real one, or less."]}, "run_times": {"this_property": ["The learned potential PET-OMat, relaxations of a supercell with a vacancy (63 atoms, 1 defect position): 65 s on 16 vCPUs (AMD EPYC).", "r²SCAN relaxation in a fixed cell, 4 runs (2×2×2 k-mesh): from 37 s (63 atoms, 5 steps) to 86 s (63 atoms, spin-polarised, 4 steps) on 16 vCPUs (AMD EPYC), summing to 3.4 min.", "r²SCAN single point, 8 runs (63 atoms): from 28 s (2×2×2 k-mesh) to 93 s (32 k-points) on 16 vCPUs (AMD EPYC), summing to 7.3 min.", "r²SCAN single point (16 atoms, 32 k-points): 9 s on 4 vCPUs (AMD EPYC).", "Together these used 3.2 vCPU-hours.", "Its runs, timed or not, include those on the perfect crystal, but not any shared ones behind its element's energy."]}}